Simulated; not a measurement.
{"formula": "YCrOTe2", "space_group": "C2/m", "property": "phonon spectrum", "method": {"name": "harmonic phonons by finite displacements in r²SCAN", "program": "The DFT code for the forces and phonopy 4.13 for the interpolation, with our own scripts for the force constants and sums", "known_error": "In our tests on crystals that r²SCAN makes magnetic metals, the highest optical frequency at Γ, without any longitudinal shift, was typically 4% from the measured one and at worst 19% (12 crystals), but it gave a stable ferromagnet (hcp Co) a large imaginary mode in two programs."}, "notes": ["The force constants are from frozen waves at 6 distinct wavevectors, on a superlattice that is at least 7 Å across.", "The electrons are smeared by 0.15 eV, which weakens any anomaly that comes from the Fermi surface.", "On a superlattice under 10 Å across the displacements may be off by 5% or more, since it has few of the long waves on which they rest.", "The sums over the modes are given whether or not the crystal survives to each temperature, and leave out anharmonicity, thermal expansion, the electrons' part and the spins' part.", "The k-points can move a metal's low modes far: in our tests a denser mesh raised one by half in one metal, and made a large imaginary one real in another.", "An instability that the Fermi surface causes between the calculated wavevectors could be missed, as could a weak one to a uniform strain.", "The Debye temperature is that of a Debye spectrum with the same mean frequency, and can lie far from the usual one, which rests on the sound waves.", "The dispersion's lines are in the reciprocal axes of the conventional cell, and run from Γ up to the wave that doubles the primitive cell. A point with * is interpolated, which is least sure for the lowest branches, and can make a real mode imaginary. On a superlattice under 10 Å across, a low mode with * can be off by half or more, as one was in our test of HfVGe.", "Wavevectors q are in the reciprocal axes of the conventional cell.", "The values leave out spin–orbit coupling.", "The remaining notes are on the crystal's structure and ground state.", "r²SCAN can give a metal moments that are too large, or that the real one lacks, and can choose the wrong order."], "structure": {"cell": {"a": 11.933, "b": 3.922, "c": 9.275, "beta": 95.44}, "sites": [["Y", "4i", 0.2104, 0, 0.3466], ["Cr", "2a", 0, 0, 0], ["Cr", "2d", 0, 0.5, 0.5], ["O", "4i", 0.3342, 0, 0.5467], ["Te", "4i", 0.0595, 0, 0.7089], ["Te", "4i", 0.351, 0, 0.9316]], "relaxed_in": "r²SCAN", "starting_structure": "a calculated one, made by putting other elements into a structure from the Materials Project or the Crystallography Open Database and relaxing it with the learned potential PET-OMat"}, "values": {"has_imaginary_modes": false, "highest_frequency_cm-1": 472, "optical_frequencies_at_gamma_cm-1": [63, 65, 80, 94, 96, 98, 98, 110, 110, 115, 122, 123, 135, 142, 156, 205, 214, 218, 231, 236, 250, 357, 365, 374, 396, 434, 468], "frequencies_at_zone_boundary_cm-1": {"q = (0, 0, 1/2)": [33, 35, 43, 46, 53, 75, 89, 90, 93, 99, 111, 113, 117, 122, 125, 134, 144, 154, 205, 213, 217, 228, 234, 252, 357, 365, 373, 396, 438, 467], "q = (1, 0, 0)": [50, 51, 60, 72, 79, 82, 86, 89, 96, 101, 105, 113, 116, 125, 131, 131, 141, 148, 177, 207, 226, 234, 240, 250, 341, 383, 407, 407, 424, 453], "q = (1, 0, 1/2)": [53, 54, 62, 67, 77, 80, 80, 94, 97, 101, 105, 109, 120, 126, 129, 132, 135, 151, 176, 207, 226, 232, 239, 246, 341, 383, 405, 407, 426, 452], "q = (1/2, 1/2, 1/2)": [74, 79, 84, 88, 89, 91, 99, 101, 106, 113, 114, 115, 121, 129, 132, 136, 152, 167, 202, 217, 218, 241, 243, 256, 352, 353, 375, 388, 464, 466], "q = (1/2, 1/2, 0)": [77, 80, 86, 87, 87, 89, 94, 104, 106, 112, 116, 122, 122, 126, 132, 140, 152, 167, 202, 215, 217, 240, 246, 250, 352, 353, 374, 388, 464, 465]}, "dispersion_cm-1": {"(ζ, 0, 0)": {"ζ = 0": [0, 0, 0, 63, 65, 80, 94, 96, 97, 98, 110, 110, 115, 122, 123, 135, 142, 156, 205, 214, 218, 231, 236, 250, 357, 365, 374, 396, 434, 468], "ζ = 1/2*": [29, 29, 60, 66, 70, 80, 87, 90, 96, 101, 110, 111, 117, 124, 128, 133, 136, 153, 193, 206, 222, 235, 239, 250, 348, 373, 394, 403, 423, 464], "ζ = 1": [50, 51, 60, 72, 79, 82, 86, 89, 96, 101, 105, 113, 116, 125, 131, 131, 141, 148, 177, 207, 226, 234, 240, 250, 341, 383, 407, 407, 424, 453]}, "(0, ζ, 0)": {"ζ = 0": [0, 0, 0, 63, 65, 80, 94, 96, 97, 98, 110, 110, 115, 122, 123, 135, 142, 156, 205, 214, 218, 231, 236, 250, 357, 365, 374, 396, 434, 468], "ζ = 1/2*": [75, 80, 88, 89, 90, 91, 96, 97, 103, 107, 121, 122, 123, 125, 133, 141, 151, 169, 202, 211, 218, 240, 247, 250, 346, 359, 373, 390, 457, 471], "ζ = 1": [50, 51, 60, 72, 79, 82, 86, 89, 96, 101, 105, 113, 116, 125, 131, 131, 141, 148, 177, 207, 226, 234, 240, 250, 341, 383, 407, 407, 424, 453]}, "(0, 0, ζ)": {"ζ = 0": [0, 0, 0, 63, 65, 80, 94, 96, 97, 98, 110, 110, 115, 122, 123, 135, 142, 156, 205, 214, 218, 231, 236, 250, 357, 365, 374, 396, 434, 468], "ζ = 1/4*": [18, 20, 32, 56, 57, 82, 92, 93, 96, 98, 110, 111, 116, 121, 125, 135, 143, 155, 205, 213, 218, 230, 235, 251, 357, 365, 374, 396, 436, 468], "ζ = 1/2": [33, 35, 43, 46, 53, 75, 89, 90, 93, 99, 111, 113, 117, 122, 125, 134, 144, 154, 205, 213, 217, 228, 234, 252, 357, 365, 373, 396, 438, 467]}}, "density_of_states": {"bin_width_cm-1": 25, "percent_of_modes": [0, 2, 7, 18, 18, 9, 5, 1, 9, 9, 1, 0, 0, 1, 5, 5, 2, 2, 5]}, "mean_frequency_cm-1": 188, "mean_frequency_by_element_cm-1": {"Y": 143, "Cr": 199, "O": 386, "Te": 105}, "debye_temperature_of_the_mean_frequency_K": 360, "widest_gap_cm-1": 85, "branch_groups": [{"branches": 24, "range_cm-1": [0, 256], "kinetic_energy_percent": {"Te": 50, "Y": 24, "Cr": 24}}, {"branches": 6, "range_cm-1": [341, 472], "kinetic_energy_percent": {"O": 94}}], "zero_point_energy_meV_per_atom": 34.9, "vibrational_free_energy_meV_per_atom": {"50 K": 34, "100 K": 30, "200 K": 11, "298 K": -19, "600 K": -153, "1000 K": -388}, "vibrational_entropy_J_per_K_mol_atoms": {"50 K": 4.0, "100 K": 12.1, "200 K": 24.7, "298 K": 33.4, "600 K": 50.1, "1000 K": 62.6}, "isochoric_heat_capacity_J_per_K_mol_atoms": {"50 K": 8.0, "100 K": 15.1, "200 K": 20.9, "298 K": 22.8, "600 K": 24.4, "1000 K": 24.7}, "isochoric_specific_heat_at_298_K_J_per_g_K": 0.277, "mean_on_site_force_constant_N_per_m": {"Y": 130, "Cr": 135, "O": 146, "Te": 94}, "rms_displacement_along_one_axis_at_298_K_Å": {"Y": 0.091, "Cr": 0.089, "O": 0.087, "Te": 0.091}, "rms_displacement_along_one_axis_at_0_K_Å": {"Y": 0.04, "Cr": 0.044, "O": 0.056, "Te": 0.038}, "rms_displacement_by_axis_at_298_K_Å": {"Y": {"a": 0.096, "b": 0.082, "c": 0.095}, "Cr": {"a": 0.083, "b": 0.084, "c": 0.1}, "O": {"a": 0.08, "b": 0.085, "c": 0.096}, "Te": {"a": 0.087, "b": 0.089, "c": 0.096}}}, "ground_state": {"method": "r²SCAN", "program": "dft", "energy_above_hull_meV_per_atom": 118, "magnetic_order": "ferromagnetic"}, "notes_on_the_results": {"notes": ["The zone's boundary is listed only where a wave doubles the cell. The softest mode there has 42% of its kinetic energy on Y, 41% on Te and 11% on Cr, and moves the atoms mostly along a.", "The forces are those of its calculated ferromagnetic order at 0 K."]}, "run_times": {"this_property": ["r²SCAN single point, 90 runs (spin-polarised): from 24 s (10 atoms, 320 k-points) to 2.4 min (20 atoms, 160 k-points) on 16 vCPUs (AMD EPYC), summing to 2.4 h.", "phonopy, phonon spectrum and thermal properties from given force constants (10 atoms): 1 s on 4 vCPUs (Intel Xeon).", "phonopy, phonon density of states from given force constants (10 atoms): 1 s on 4 vCPUs (Intel Xeon).", "phonopy, phonon dispersion from given force constants (10 atoms): 1 s on 4 vCPUs (Intel Xeon).", "Together these used 39 vCPU-hours."]}}